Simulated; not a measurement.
{"formula": "BaMn2As2", "space_group": "I4/mmm", "property": "relaxed structure and ground state", "method": {"name": "LAK", "program": "VASP 6.6.1", "in_general": "The crystal is relaxed with density functional theory in VASP, a plane-wave PAW code, using LAK, a meta-GGA functional, with spin. DFT starts from a learned potential's guess (PET-MAD or PET-OMat) where that lies near the starting structure, and from the starting structure too where the guess goes far. A few collinear magnetic orders are tried wherever a moment survives, and the relaxation keeps the starting symmetry unless such an order lowers it. All this is at 0 K, for perfectly ordered crystals, without zero-point energy, spin–orbit coupling, a Hubbard U or long-range dispersion forces. VASP gives the energies, forces and stresses, and our own optimiser moves the atoms and the cell, with the stress corrected for the finite cutoff."}, "structure": {"cell": {"a": 4.232, "c": 13.769}, "sites": [["Ba", "2a", 0, 0, 0], ["Mn", "4d", 0, 0.5, 0.25], ["As", "4e", 0, 0, 0.3593]], "relaxed_in": "LAK", "starting_structure": "a calculated one from the Materials Project", "before_relaxation": {"space_group": "I4/mmm", "cell": {"a": 4.264, "c": 13.381}, "sites": [["Ba", "2a", 0, 0, 0], ["Mn", "4d", 0, 0.5, 0.25], ["As", "4e", 0, 0, 0.3619]]}}, "values": {"volume_Å3_per_atom": 24.66, "density_g_per_cm3": 5.35, "formation_energy_eV_per_atom": -0.908, "band_gap_eV": 0.77, "least_direct_gap_eV": 0.99, "magnetic_order": "antiferromagnetic", "net_spin_moment_μB_per_formula_unit": 0.0, "largest_atomic_spin_moment_μB": 4.08}, "notes_on_the_results": {"notes": ["Relaxed BaMn₂As₂: space group I4/mmm, 5 atoms in the primitive cell, 24.66 Å³ per atom, 5.35 g/cm³", "Neighbours: Ba has 8 As at 3.57 Å [BaAs₈ cube]. Mn has 4 As at 2.60 Å and 4 Mn at 2.99 Å [MnAs₄ tetrahedron]. As has 4 Mn at 2.60 Å and 4 Ba at 3.57 Å.", "DFT ends in this structure both from the starting structure and from a learned potential's guess.", "Formation energy: −0.908 eV per atom, from bcc Ba (space group Im-3m), antiferromagnetic δ-Mn (space group Im-3m, not its usual form) and grey As (space group R-3m).", "Magnetism: antiferromagnetic, with no net moment. Spins are opposed in all of the Mn–Mn pairs at 2.99 Å and in none at 4.23 Å. The spins form alternating (101) layers, 2.0 Å apart. The moments within atomic spheres, whose radii are about 0.4 of each atom's shortest bond and so grow with it, are Mn ±4.08 μB.", "This is the lowest state found from seven collinear starts. On the structure relaxed from parallel spins, rougher runs with fewer k-points give the states these energies in meV per Mn, by the share of Mn–Mn pairs that are opposed: this order (all at 3.06 Å and all at 6.89 Å), −317; all at 3.06 Å and none at 6.89 Å, −308; half at 3.06 Å and all at 6.89 Å, −261; half at 3.06 Å and none at 6.89 Å, −255; parallel, 0. With each relaxed and with the full k-points, this state lies 352 meV per Mn below parallel spins. The list leaves out further states, from −216 up. In the list, the state at 0 is a metal.", "Band gap (LAK): 0.77 eV, indirect, from Γ to a point near k = (0, 0, 0.67). The least direct gap is 0.99 eV, at a point near k = (0, 0, 0.65). Here k is in the reciprocal axes of the conventional cell."]}, "run_times": {"this_calculation": ["VASP, LAK single point, 10 runs (spin-polarised): from 2.3 min (5 atoms, 36 k-points, light settings) to 14 min (5 atoms, 400 k-points) on 4 vCPUs (AMD EPYC), summing to 63 min.", "VASP, LAK single point, 3 runs (10 atoms, spin-polarised, light settings): from 5.8 min (128 k-points) to 10 min (144 k-points) on 16 vCPUs (AMD EPYC), summing to 22 min.", "The learned potential PET-OMat, finite-difference Hessian to precondition DFT's relaxation, 4 runs (5 atoms): 9 to 10 s each on 4 vCPUs (Intel Xeon), summing to 39 s.", "VASP, LAK relaxation, 4 runs (5 atoms, spin-polarised): from 4.4 min (72 k-points, 4 steps) to 19 min (243 k-points, 7 steps) on 16 vCPUs, summing to 34 min.", "VASP, LAK single point with band energies (5 atoms, 147 k-points, bands at 122 k-points, spin-polarised): 4.8 min on 16 vCPUs (Intel Xeon).", "Together these used 20 vCPU-hours."]}}